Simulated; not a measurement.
{"formula": "NaTbP2S6", "space_group": "P-1", "property": "effective masses", "method": {"name": "r²SCAN without spin–orbit coupling or phonons, as the bare bands' conductivity masses, averaged over each edge's carriers at 300 K", "program": "Our DFT code and BoltzTraP2 26.3.1", "known_error": "We have no test with 4f electrons in the core, and in our tests against HSE06 with spin–orbit coupling, r²SCAN's mean masses were 8% off for the electrons of 12 semiconductors and 13% off for the holes of nine, which were mostly too light."}, "notes": ["A carrier's mass is the harmonic mean over directions.", "The distance to the next band is the least at one k-point, among the states within 0.1 eV of the edge.", "Real 4f levels, which are left out, can lie within the gap, and then take the place of a band edge.", "Coordinates of k are in the reciprocal axes of the conventional cell.", "The remaining notes are on the crystal's structure and ground state.", "Tb is calculated as trivalent, with its 4f electrons held in the core, so their moment and levels are left out. Its PAW file is pslibrary's, regenerated with an added f projector that was set by agreement with VASP.", "The gap in r²SCAN is usually too narrow, but the 4f levels that are left out, above all Pr's and Tb's, can really lie inside a wide gap, and make the real one narrower still."], "caution": "Some of these results are doubtful; see the notes after them.", "values": {"electron_mass_mₑ": 1.1, "electron_masses_by_direction_mₑ": {"at 5° from [01−1]": 0.71, "at 13° from the normal to the bc plane": 1.5, "at 16° from [011]": 1.9}, "electron_density_of_states_mass_mₑ": 1.2, "effective_density_of_conduction_states_at_300_K_per_cm3": 3.4e+19, "conduction_bottom_at": "zone-boundary point k = (0.5, 0, 0.5)", "distance_to_the_next_conduction_band_eV": 0.33, "hole_mass_mₑ": 2.1, "hole_masses_by_direction_mₑ": {"at 5° from [11−1]": 1.1, "at 15° from [111]": 2.6, "at 14° from [1−10]": 9.6}, "hole_density_of_states_mass_mₑ": 4.5, "effective_density_of_valence_states_at_300_K_per_cm3": 2.4e+20, "valence_top_at": "Γ", "distance_to_the_next_valence_band_eV": 0.06}, "structure": {"cell": {"a": 6.945, "b": 7.171, "c": 9.165, "alpha": 87.12, "beta": 87.93, "gamma": 87.78}, "sites": [["Na", "2i", 0.0302, 0.1015, 0.223], ["Tb", "2i", 0.4789, 0.6186, 0.2484], ["P", "2i", 0.1474, 0.5393, 0.5289], ["P", "2i", 0.4344, 0.8925, 0.9356], ["S", "2i", 0.1456, 0.5346, 0.7497], ["S", "2i", 0.1957, 0.7889, 0.4285], ["S", "2i", 0.2068, 0.8008, 0.0599], ["S", "2i", 0.3327, 0.3368, 0.4525], ["S", "2i", 0.3574, 0.3168, 0.0618], ["S", "2i", 0.3724, 0.0181, 0.7412]], "relaxed_in": "r²SCAN", "starting_structure": "a calculated one from the Open Quantum Materials Database"}, "ground_state": {"method": "r²SCAN", "program": "our DFT code", "energy_above_hull_meV_per_atom": 0, "magnetic_order_without_4f_moments": "none"}, "notes_on_the_results": {"notes": ["HSE06 puts the valence top at zone-boundary point k = (0.5, 0.5, 0), so the holes' masses may differ from these."]}, "run_times": {"this_property": ["Our DFT code, r²SCAN single point with band energies, 5 runs (20 atoms, 24 k-points): from 20 s (bands at 61 k-points) to 26 s (bands at 292 k-points) on 16 vCPUs (AMD EPYC), summing to 2.0 min.", "BoltzTraP2, band interpolation and Boltzmann transport (20 atoms, 6 bands, 586 irreducible k-points): 6 s on 4 vCPUs (AMD EPYC).", "Together these used 32 vCPU-minutes."]}}